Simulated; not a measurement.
{"formula": "AuBe", "space_group": "P2_13", "property": "surface energy and work function", "of": {"face": "(1 1 0)", "termination": "Be, with AuBe at 0.64 Å beneath it as cut"}, "method": {"name": "r²SCAN on a slab", "program": "dft", "known_error": "In our r²SCAN tests, work functions were 0.2 eV too low on average and up to 0.7 (37 faces of 16 crystals), and five elements' mean surface energies within 21% of measurement; compounds' are untested."}, "notes": ["The surface stress is rough: in our test on one face of a metal, it went from 0.8 to 1.9 N/m with the mesh and the thickness.", "The cut breaks 32.2 Au–Be (2.50 to 2.51 Å) and 12.9 Au–Au (2.90 Å) bonds per nm², for the two new faces together.", "The slab is bare and stoichiometric. A learned potential (PET-OMat) chose its cut and starting positions, from which r²SCAN relaxed it. A reconstruction may have been missed, and no other thickness was tried.", "The values leave out spin–orbit coupling."], "caution": "The crystal's structure or ground state is in some doubt; see the notes after the results.", "structure": {"cell": {"a": 4.687}, "sites": [["Au", "4a", 0.0956, 0.0956, 0.0956], ["Be", "4a", 0.4039, 0.4039, 0.4039]], "relaxed_in": "r²SCAN", "starting_structure": "a measured one from the Crystallography Open Database", "slab": {"atoms": 32, "thickness_A": 13.3, "surface_cell": {"a": 4.69, "b": 6.63, "gamma": 90.0}}}, "values": {"surface_energy_J_per_m2": 1.39, "work_function_eV": 4.64, "tensile_surface_stress_averaged_over_directions_N_per_m": 0.1, "outer_atoms_move_out_from_slab_middle_A": {"Be": -0.41}}, "ground_state": {"method": "r²SCAN", "program": "dft", "energy_above_hull_meV_per_atom": 0, "magnetic_order": "none"}, "notes_on_the_results": {"notes": ["Another cut of this face gives 1.33 J/m², as the mean of its two sides.", "Another cut of this face gives 1.36 J/m², as the mean of its two sides.", "The remaining notes are on the crystal's structure and ground state.", "Learned potentials relaxed some other structures of this formula and put them higher, and DFT didn't calculate them, so one may still be lower."]}, "run_times": {"this_property": ["The learned potential PET-OMat, first guess at the structure, which DFT may not use (8 atoms): 9 s on 4 vCPUs (AMD EPYC).", "The learned potential PET-OMat, screening and relaxations of candidate slabs, 3 runs (at most 112 atoms): from 52 s (1 face) to 3.5 min (8 faces) on 16 vCPUs, summing to 5.3 min.", "r²SCAN relaxation in a fixed cell, 6 runs (cell with vacuum): from 25 s (32 atoms, 36 k-points, 5 steps) to 2.3 min (64 atoms, 24 k-points, 5 steps) on 16 vCPUs (AMD EPYC), summing to 7.4 min.", "r²SCAN single point, 8 runs: from 23 s (32 atoms, 81 k-points, cell with vacuum) to 2.7 min (64 atoms, 45 k-points, cell with vacuum) on 16 vCPUs (AMD EPYC), summing to 10 min.", "r²SCAN single point, 3 runs (8 atoms): from 40 s (2,016 k-points) to 86 s (1,944 k-points) on 4 vCPUs (AMD EPYC), summing to 3.2 min.", "Together these used 6.4 vCPU-hours.", "These runs were for 6 cuts of its faces together."]}}